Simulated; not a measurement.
{"material": "amorphous Ge₄₄Se₂₈Te₂₈", "family": "infrared chalcogenide glasses", "design": {"base": "Ge", "second": "Te", "second_percent": 28, "third": "Se", "third_percent": 28, "fourth": null, "fourth_percent": 0}, "nominal_atomic_percent": {"Ge": 44.0, "Se": 28.0, "Te": 28.0}, "method": "One cell of this glass, which learned potentials quenched from the melt and DFT then relaxed. One cell's values scatter about the glass's. The melts were cooled under a load, which was chosen to bring six trial glasses near their measured densities. So fast a quench leaves more disorder than a real glass has, and the composition may really crystallise or unmix. The cells were relaxed in r²SCAN+rVV10 at one k-point, without spin, first by VASP and then more tightly by our DFT code, which moved this cell's atoms by up to 0.09 Å. The density, the neighbours, the spectrum and HSE06's levels are our DFT code's, of the cells as it left them. The moduli, the formation energy and any dielectric constant are VASP's, of the cells as VASP had left them. A cell counts as relaxed if no force is over 0.15 eV/Å. A learned potential proposes how the ions follow a strain or a field, and directions in which it slides are pinned. That can leave one cell's modulus a fifth too high. The moduli are Voigt's averages, an upper bound. Neighbours are counted within 0.4 Å of the sum of their covalent radii but not across four-membered rings, and their means are over the atoms. The mean bond length averages each kind of bond's median. The formation energy is from the elements' crystals and molecules, whose runs had their own cutoff and k-meshes, with no correction. The electrons' responses are plain r²SCAN's. The spectrum is our DFT code's, of independent electrons on a 2×2×2 mesh, with the empty bands raised by HSE06's shift. Tauc's line is fitted where α is 100,000 to 400,000 per cm. The index is at 1550 nm, from that spectrum alone. The index leaves out the defects' absorption, below the Tauc gap or under 0.25 eV in r²SCAN. A nearly gapless cell's index can be a fifth from the others'. In plain r²SCAN this cell's gap is 0.27 eV at Γ, but 0.02 eV on the spectrum's mesh, so a gap at Γ overstates its band gap.", "check_against_measurements": {"summary": "Against measurements on chalcogenide films and glasses, this method's mean error, and its root-mean-square error in a change, were: density 3% low and 4% (32 cases, and 1 with no value); Young's modulus 14% low and 20% (32 cases); index 7% high and 11% (18 cases); dielectric constant κ 4% high and 24% (8 cases, and 2 with no value); Tauc gap 22% low and 29% (27 cases). Over amorphous materials of all sorts, they were 1% high and 2% for 50 bond lengths, and 1% high and 13% for 53 coordination numbers. Between like materials the Tauc gap did no better than predicting no change. There were too few cases to judge dielectric constant κ. No formation energy or thermal conductivity was compared. The check didn't have our DFT code's relaxation, spectra and levels, so the errors with those are untested.", "properties": {"density": {"bar": "met", "least_change_taken_as_resolved": "10%"}, "Young's modulus": {"bar": "missed, with an error in a change of 20%, against a bar of 13% and 44% for predicting no change", "least_change_taken_as_resolved": "22%"}, "refractive index": {"bar": "missed, with an error in a change of 11%, against a bar of 3.5% and 22% for predicting no change", "least_change_taken_as_resolved": "13%"}, "mean bond length": {"bar": "missed, with an error in a change of 2.7% among films, against a bar of 2% and 22% for predicting no change", "least_change_taken_as_resolved": "4%"}, "mean coordination number": {"bar": "missed, with an error in a change of 13% (15% among films), against a bar of 10% and 69% for predicting no change", "least_change_taken_as_resolved": "17%"}}, "failed": {"Tauc gap, between like materials": "an error in a change of 29%, against a bar of 9% and 24% for predicting no change"}}, "atoms_in_the_cell": {"Ge": 44, "Se": 28, "Te": 28}, "density_g_per_cm3": 5.31, "youngs_modulus_gpa": null, "mean_coordination": 2.9, "mean_bond_length_angstrom": 2.605, "formation_energy_ev_per_atom": -0.054, "refractive_index": 4.211, "tauc_gap_ev": 0.506, "bulk_modulus_gpa": null, "shear_modulus_gpa": null, "hse06_gap_between_levels_at_gamma_ev": 0.397, "failures": ["It gave no response to a field. As VASP had left it, its gap in r²SCAN is under 0.25 eV, which is too narrow for a finite field."], "structure_from_the_learned_potential": {"cubic_cell_side_angstrom": 14.063, "positions_angstrom": {"Ge": [[4.387, 11.186, 0.548], [7.672, 3.504, 7.394], [6.187, 11.251, 8.612], [1.374, 7.816, 3.808], [9.737, 2.551, 0.135], [12.831, 3.083, 5.162], [11.162, 4.859, 6.378], [4.461, 4.655, 5.536], [4.329, 8.931, 10.802], [10.095, 6.758, 13.579], [4.896, 9.455, 4.557], [3.739, 5.462, 12.123], [7.265, 6.828, 10.526], [2.628, 7.876, 1.597], [11.427, 7.583, 9.295], [11.56, 13.522, 12.382], [0.104, 5.468, 0.582], [5.253, 1.812, 11.559], [3.713, 11.159, 7.719], [0.328, 4.068, 11.134], [6.581, 12.557, 3.333], [12.387, 13.534, 4.064], [0.859, 12.857, 8.306], [4.251, 0.728, 0.978], [13.964, 7.726, 11.721], [4.007, 3.39, 8.287], [0.08, 8.236, 0.109], [1.255, 11.503, 4.954], [12.027, 9.088, 3.185], [0.531, 9.195, 8.409], [8.0, 4.958, 3.829], [12.382, 2.649, 2.684], [11.673, 8.239, 5.674], [8.148, 11.043, 11.881], [6.384, 8.979, 0.939], [2.132, 2.9, 3.393], [7.333, 9.17, 5.325], [3.815, 0.12, 10.367], [8.23, 1.554, 2.259], [7.743, 0.221, 9.808], [13.665, 0.491, 9.711], [10.383, 3.268, 10.184], [6.515, 5.096, 0.444], [9.876, 11.818, 6.673]], "Se": [[0.281, 9.918, 3.158], [2.659, 5.74, 0.449], [7.262, 11.483, 6.288], [3.418, 4.927, 3.433], [12.943, 9.437, 10.317], [8.747, 12.059, 9.753], [3.79, 1.159, 3.272], [4.857, 2.415, 6.269], [10.295, 6.428, 4.775], [6.492, 5.846, 5.638], [11.653, 13.316, 9.985], [4.888, 7.865, 2.616], [11.679, 1.834, 12.781], [4.387, 2.687, 13.649], [5.725, 0.056, 8.583], [6.579, 3.445, 2.389], [2.515, 9.537, 13.922], [2.707, 13.24, 6.826], [5.404, 7.315, 12.4], [2.462, 2.016, 9.376], [3.152, 5.409, 7.384], [11.337, 0.568, 2.218], [9.221, 1.577, 8.535], [1.132, 2.652, 5.499], [0.547, 13.386, 3.445], [7.471, 0.969, 12.028], [2.884, 13.107, 0.079], [10.99, 4.194, 1.504]], "Te": [[5.504, 11.282, 11.804], [5.85, 3.958, 10.056], [2.137, 11.123, 9.913], [7.757, 0.358, 4.707], [6.636, 13.681, 0.92], [12.21, 5.743, 11.504], [5.969, 8.362, 8.674], [12.017, 0.775, 6.261], [13.256, 6.739, 7.309], [13.039, 3.006, 8.983], [12.062, 9.763, 0.135], [9.917, 9.189, 7.441], [0.598, 2.624, 1.283], [0.909, 0.586, 11.961], [1.823, 6.5, 10.315], [2.885, 8.987, 6.239], [4.064, 11.751, 3.6], [13.32, 11.229, 6.972], [9.586, 12.36, 13.672], [9.405, 5.357, 8.581], [9.181, 8.537, 11.535], [8.577, 4.551, 12.675], [13.695, 12.363, 13.279], [9.302, 2.988, 5.166], [7.873, 10.31, 2.804], [13.497, 6.132, 3.104], [10.767, 11.505, 3.998], [8.196, 7.019, 1.595]]}}, "structure_relaxed_by_dft": {"cubic_cell_side_angstrom": 14.108, "positions_angstrom": {"Ge": [[4.404, 11.224, 0.349], [7.714, 3.407, 7.663], [6.263, 11.14, 8.574], [1.419, 8.15, 3.457], [9.67, 2.587, 0.161], [12.813, 3.002, 5.18], [11.223, 4.754, 6.451], [4.491, 4.742, 5.536], [4.305, 8.955, 10.881], [10.224, 6.926, 13.453], [4.982, 9.324, 4.401], [3.871, 5.465, 12.191], [7.532, 6.689, 10.56], [2.821, 7.961, 1.434], [11.528, 7.558, 9.351], [11.504, 13.618, 12.391], [0.014, 5.648, 0.87], [5.163, 1.802, 11.641], [3.774, 11.218, 7.559], [0.409, 3.969, 11.236], [6.496, 12.67, 3.394], [12.409, 13.537, 4.116], [0.843, 12.897, 8.281], [4.314, 0.784, 1.054], [14.064, 7.63, 11.809], [3.987, 3.469, 8.32], [14.1, 8.193, 0.135], [1.279, 11.6, 4.945], [12.054, 8.937, 3.167], [0.664, 9.13, 8.495], [8.049, 5.069, 3.831], [12.398, 2.612, 2.69], [11.846, 8.186, 5.782], [7.968, 10.948, 12.042], [6.578, 9.161, 0.755], [2.136, 2.971, 3.435], [7.457, 9.096, 5.173], [3.811, 0.138, 10.279], [8.347, 1.656, 2.522], [7.667, 0.241, 9.873], [13.615, 0.427, 9.704], [10.413, 3.365, 10.349], [6.646, 5.323, 0.432], [9.941, 11.755, 6.752]], "Se": [[0.165, 10.113, 3.012], [2.508, 5.802, 0.494], [7.359, 11.356, 6.31], [3.451, 4.983, 3.432], [13.117, 9.381, 10.386], [8.52, 12.023, 9.802], [3.789, 1.228, 3.335], [4.86, 2.516, 6.305], [10.476, 6.379, 4.794], [6.479, 6.002, 5.576], [11.609, 13.26, 10.003], [5.069, 7.861, 2.34], [11.559, 1.892, 12.735], [4.326, 2.726, 13.741], [5.727, 0.248, 8.569], [6.67, 3.603, 2.317], [2.437, 9.629, 13.91], [2.7, 13.313, 6.781], [5.37, 7.415, 12.504], [2.427, 2.043, 9.328], [3.219, 5.523, 7.412], [11.397, 0.496, 2.224], [9.286, 1.563, 8.696], [1.08, 2.802, 5.531], [0.566, 13.539, 3.582], [7.392, 0.942, 12.103], [2.92, 13.189, 0.226], [10.96, 4.187, 1.63]], "Te": [[5.274, 11.435, 11.779], [5.743, 4.035, 10.189], [2.239, 11.233, 9.827], [7.63, 0.384, 4.86], [6.7, 13.837, 1.021], [12.333, 5.616, 11.603], [6.045, 8.417, 8.791], [11.987, 0.707, 6.312], [13.345, 6.6, 7.441], [13.057, 2.961, 9.103], [11.889, 9.487, 0.181], [9.99, 9.132, 7.502], [0.603, 2.76, 1.301], [0.861, 0.537, 11.963], [1.871, 6.376, 10.42], [2.822, 8.438, 5.674], [4.031, 11.633, 3.611], [13.432, 11.121, 7.026], [9.584, 12.396, 13.662], [9.348, 5.455, 8.684], [9.358, 8.568, 11.392], [8.575, 4.619, 12.687], [13.698, 12.545, 13.261], [9.201, 3.041, 5.26], [7.879, 10.495, 2.743], [13.793, 6.258, 3.483], [10.833, 11.469, 4.101], [8.41, 7.196, 1.495]]}}, "structure_as_vasp_had_left_it": {"cubic_cell_side_angstrom": 14.125, "positions_angstrom": {"Ge": [[4.435, 11.242, 0.38], [7.692, 3.461, 7.644], [6.253, 11.127, 8.601], [1.423, 8.154, 3.463], [9.685, 2.595, 0.168], [12.831, 3.014, 5.175], [11.211, 4.775, 6.43], [4.493, 4.72, 5.548], [4.29, 8.925, 10.922], [10.221, 6.981, 13.455], [4.99, 9.318, 4.418], [3.845, 5.448, 12.197], [7.494, 6.699, 10.574], [2.834, 7.96, 1.442], [11.53, 7.592, 9.363], [11.529, 13.673, 12.408], [0.016, 5.641, 0.869], [5.185, 1.806, 11.663], [3.77, 11.21, 7.592], [0.403, 4.001, 11.226], [6.515, 12.665, 3.389], [12.428, 13.555, 4.116], [0.844, 12.896, 8.315], [4.341, 0.778, 1.053], [14.078, 7.661, 11.822], [3.986, 3.447, 8.333], [0.003, 8.198, 0.139], [1.279, 11.609, 4.958], [12.076, 8.959, 3.159], [0.645, 9.128, 8.504], [8.061, 5.082, 3.845], [12.424, 2.611, 2.685], [11.85, 8.219, 5.786], [8.026, 11.026, 12.008], [6.577, 9.149, 0.763], [2.143, 2.958, 3.43], [7.469, 9.08, 5.197], [3.81, 0.125, 10.338], [8.381, 1.659, 2.559], [7.674, 0.257, 9.87], [13.639, 0.454, 9.707], [10.39, 3.397, 10.343], [6.665, 5.314, 0.442], [9.919, 11.781, 6.744]], "Se": [[0.181, 10.125, 3.0], [2.519, 5.798, 0.496], [7.34, 11.347, 6.318], [3.463, 4.971, 3.437], [13.127, 9.419, 10.406], [8.569, 12.075, 9.779], [3.796, 1.21, 3.333], [4.882, 2.492, 6.323], [10.48, 6.419, 4.778], [6.481, 5.988, 5.611], [11.62, 13.318, 10.019], [5.079, 7.844, 2.36], [11.585, 1.923, 12.768], [4.368, 2.734, 13.771], [5.71, 0.209, 8.597], [6.689, 3.6, 2.338], [2.473, 9.638, 13.935], [2.699, 13.303, 6.801], [5.373, 7.376, 12.535], [2.43, 2.018, 9.345], [3.194, 5.488, 7.414], [11.417, 0.493, 2.217], [9.265, 1.597, 8.681], [1.084, 2.786, 5.526], [0.571, 13.551, 3.584], [7.416, 0.939, 12.112], [2.954, 13.208, 0.182], [10.985, 4.198, 1.633]], "Te": [[5.329, 11.398, 11.792], [5.753, 4.037, 10.191], [2.258, 11.246, 9.871], [7.629, 0.352, 4.873], [6.727, 13.838, 1.019], [12.342, 5.644, 11.613], [5.988, 8.382, 8.789], [12.006, 0.706, 6.317], [13.359, 6.642, 7.457], [13.071, 2.989, 9.098], [11.904, 9.485, 0.175], [9.979, 9.155, 7.501], [0.613, 2.755, 1.288], [0.864, 0.585, 11.977], [1.881, 6.43, 10.418], [2.815, 8.454, 5.697], [4.045, 11.637, 3.62], [13.436, 11.142, 7.038], [9.624, 12.413, 13.684], [9.349, 5.485, 8.689], [9.31, 8.626, 11.401], [8.594, 4.62, 12.7], [13.723, 12.609, 13.286], [9.212, 3.043, 5.266], [7.895, 10.479, 2.756], [13.808, 6.262, 3.485], [10.848, 11.486, 4.09], [8.435, 7.201, 1.5]]}}, "notes_on_the_results": {"why_null": "Values of youngs_modulus_gpa, bulk_modulus_gpa and shear_modulus_gpa that aren't known to be sound are left out."}, "run_times": ["melt and quench on a learned NEP in LAMMPS, and an anneal on PET-MAD-S 1.6, 6 runs (100 atoms): 784 to 940 s each on 4 vCPUs (Intel Xeon).", "r²SCAN+rVV10 relaxation in our DFT code, 6 runs (100 atoms): 81 to 97 s each on 8 vCPUs (AMD EPYC).", "r²SCAN optical spectrum and HSE06 levels in our DFT code, 6 runs (100 atoms): 116 to 448 s each on 16 vCPUs (AMD EPYC, Intel Xeon)."]}